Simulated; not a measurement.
{"formula": "ZrCrAs2", "space_group": "P-3m1", "property": "plasma frequency and Fermi velocity", "method": {"name": "r²SCAN", "program": "The DFT code and BoltzTraP2 26.3.1", "known_error": "In our tests on 28 metals, its plasma frequencies missed the measured ones by 13% in the median and were mostly too high, most of all in the magnets Fe and FeSn, at 1.7 and 2.6 times the measured."}, "notes": ["BoltzTraP2 interpolated the bands from 1176 irreducible k-points. The sums over the Fermi surface are at 300 K, without spin–orbit coupling. The plasma frequency is Drude's, unscreened. All electrons are taken to have one mean free path λ, which isn't calculated. Correlations that make electrons heavier are left out.", "These are the figures of the magnetic order that is given, and can change much with that order.", "The remaining notes are on the crystal's structure and ground state.", "r²SCAN puts the magnetic metals Cr, Fe and Co too low in energy beside many of their compounds, so one that has been made can seem unstable, most of all where that element is among its competing phases.", "r²SCAN can give a metal moments that are too large, or that the real one lacks, and can choose the wrong order."], "values": {"plasma_frequency_eV": 3.05, "rms_fermi_velocity_1e5_m_per_s": 4.2, "resistivity_times_mean_free_path_1e-16_ohm_m2": 23.5, "lowest_plasma_frequency_eV": 2.13, "highest_plasma_frequency_eV": 3.42, "resistivity_times_mean_free_path_along_best_axis_1e-16_ohm_m2": 18.1, "resistivity_times_mean_free_path_along_worst_axis_1e-16_ohm_m2": 57.4}, "structure": {"cell": {"a": 3.721, "c": 6.263}, "sites": [["Zr", "1a", 0, 0, 0], ["Cr", "1b", 0, 0, 0.5], ["As", "2d", "1/3", "2/3", 0.2752]], "relaxed_in": "r²SCAN", "starting_structure": "a calculated one, made by putting other elements into a structure from the Materials Project or the Crystallography Open Database and relaxing it with the learned potential PET-OMat"}, "ground_state": {"method": "r²SCAN", "program": "dft", "energy_above_hull_meV_per_atom": 15, "magnetic_order": "antiferromagnetic"}, "notes_on_the_results": {"notes": ["The plasma frequency is 3.42 eV in the ab plane and 2.13 along c, with a root mean square of 3.05. On their own k-mesh, these sums have 0.38 states per eV and atom at the Fermi level.", "The resistivity times λ is 18.1 × 10⁻¹⁶ Ω m² in the ab plane and 57.4 along c, with a harmonic mean of 23.5."]}, "run_times": {"this_property": ["r²SCAN single point with band energies, 8 runs (8 atoms, 1,800 k-points, spin-polarised): from 20 s (bands at 69 k-points) to 49 s (bands at 588 k-points) on 16 vCPUs (AMD EPYC), summing to 4.6 min.", "BoltzTraP2, band interpolation and Boltzmann transport, 4 runs (8 atoms, 10 bands): from 4 s (69 irreducible k-points) to 13 s (1,176 irreducible k-points) on 4 vCPUs (AMD EPYC), summing to 27 s.", "Together these used 75 vCPU-minutes."]}}